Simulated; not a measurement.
{"property": "adsorption energy", "adsorbate": "tBu-dad", "adsorbate_name": "1,4-di-tert-butyl-1,4-diazabutadiene", "adsorbate_formula": "C10H20N2", "surface": "α-cristobalite SiO₂(101) with 4.9 single silanols per nm²", "series": ["Adsorption of tBu-dad on the metals, nitrides and oxides that meet in selective deposition, changing the surface"], "definition": "The energy of the slab with one adsorbate, less those of the relaxed clean slab and the free adsorbate, so that a negative one means binding. It has no zero-point, thermal or spin–orbit term.", "method": "Plane-wave PAW DFT, with a dipole correction and Gaussian smearing of 0.01 eV, extrapolated to none. r²SCAN+rVV10 relaxed the slabs at a cutoff of 570 eV with the Γ point. rev-vdW-DF2, RPBE-D3, HSE06-D3 and ωB97M-V are self-consistent single points on those structures, at 510 eV (570 for ωB97M-V). D3 is the dftd3 library's, with zero damping for RPBE and Becke–Johnson damping for HSE06. The free adsorbate is in a box, at Γ, relaxed from a conformer that the learned potential OrbMol chose. The DFT code's cutoffs are the middle of a smooth edge, and its single points have its search for lower electronic states. The slab's runs have no spin, and that with the adsorbate was tested for a magnetic state.", "slab": "The slab was cut from the bulk crystal, with two sheets of tetrahedra. Its lowest layers are held at the bulk's places, and their cut bonds are capped with H. Its top was annealed with the learned potential PET-MAD-S 1.6, and r²SCAN+rVV10 then chose among several forms. Its cell has 64 O, 32 Si and 16 H, and one adsorbate on one side, which is 0.61 per nm².", "search": "The learned potential PET-MAD with D3 and another learned potential proposed poses from 240 starts and 48 further moves. DFT took a few steps in 10 trials, and went on to relax 4. The search was for the whole molecule, and didn't look for its reactions, whose products may lie much lower. Starts were put in contact, so a barrier may lie between the gas and a structure here.", "known_errors": "Against 14 measured energies of small molecules on hydroxylated silica, r²SCAN+rVV10 failed our check. It missed them by 0.51 eV on average (95% of their mean), mostly binding too strongly, and changes between like cases by 0.30 eV (326%). The other methods' errors in the energies were 83% in rev-vdW-DF2, 78% in RPBE-D3, 101% in HSE06-D3 and 93% in ωB97M-V. All but one of those cases set a powder against the best site of a small patch of glass, which has deep hollows and strained Si. They leave out additions across a Si–O bond, by a rule made after the first results. On quartz, the one crystal, r²SCAN+rVV10's error was 5%. In 76 adsorptions of molecules on silicon and, less often, its oxide and nitride, mostly weak ones, the mean differences from our values corrected to CCSD(T) were 8% (0.05 eV) for r²SCAN+rVV10, 10% for rev-vdW-DF2, 12% for ωB97M-V, 15% for RPBE-D3 and 17% for HSE06-D3. In 70 random cases, two searches that were at least as thorough as this one differed by over 0.05 eV in five (by up to 1.2 eV, or about 50%), and in a sixth only one of them found a minimum with the molecule whole. So a lower structure is missed in a few per cent or more. In 25 cases, 1.3 to 2 times the area moved the energy by 0.02 eV on average (1%), and 0.19 at most. In 27 cases on nine crystalline faces, a slab half as thick again moved it by 0.01 eV on average (1%) and 0.08 at most, but on rutile TiO₂(110) the thickness moved it by up to 0.3 eV (12%).", "adsorption_energy_eV": {"r²SCAN+rVV10": -1.12, "rev-vdW-DF2": -1.04, "RPBE-D3": -1.05, "HSE06-D3": -1.15, "ωB97M-V": -1.1}, "agreement": "The 5 functionals agree on the sign. They span 0.11 eV, or 10% of r²SCAN+rVV10's value.", "log10_of_the_desorption_rate_per_s": {"about": "Only an estimate, which takes the binding energy for the barrier. Its prefactor of 1e16 per second is assumed, and could be off by two or three powers of ten. Each 0.1 eV of error in the energy is about another, and r²SCAN+rVV10 mostly binds too strongly, so the true rate is probably higher, and may lie outside the range. A reaction may come first.", "150 °C": {"r²SCAN+rVV10": 3, "range_over_the_functionals": [2, 4]}, "300 °C": {"r²SCAN+rVV10": 6, "range_over_the_functionals": [6, 7]}}, "in_r²SCAN+rVV10": {"geometry": {"about": "A bond here is a distance within 0.4 Å of the sum of two covalent radii, or 0.3 Å with H.", "binding": "No atom of it is within bonding distance of the surface. It accepts 1 hydrogen bond.", "hydrogen_bonds_ang": [{"surface O–H···N": 1.58}], "height_of_its_lowest_C_over_the_outermost_O_ang": 1.37, "its_most_changed_bonds_free_and_adsorbed_ang": {"C–N": [[1.463, 1.475], [1.27, 1.274], [1.463, 1.465], [1.27, 1.27]]}, "largest_move_in_the_slab_but_for_H_ang": {"O": 0.3}, "shortest_distance_to_its_periodic_images_ang": 5.64}, "parts_of_the_energy_eV": {"straining_the_slab": 0.27, "straining_the_adsorbate": 0.05, "between_its_periodic_images_without_the_slab": -0.01, "joining_the_two_in_those_shapes": -1.43}, "rVV10's_term_within_the_whole_eV": -0.49, "bader_charges_e": {"net_on_the_adsorbate's_atoms": 0.11, "at_its_closest_bonds_before_and_after": {"surface H (which had bonds to 1 O)": [0.62, 0.64], "adsorbate N (which had bonds to 2 C)": [-1.2, -1.25]}}, "dipole_of_the_free_adsorbate_debye": 0.0, "shift_of_the_vacuum_level_on_adsorption_eV": -0.36, "structure": {"about": "In Å, from the slab's nearest atom, with z along the outward normal.", "cell_ang": [[12.857, 0.0, 0.0], [-2.052, 12.692, 0.0], [0.0, 0.0, 32.0]], "adsorbate": ["C 4.61 2.92 2.00", "C 3.13 3.30 2.17", "C 2.61 3.95 0.89", "C 2.97 4.26 3.35", "N 2.45 2.06 2.57", "C 1.65 1.47 1.79", "C 1.08 0.20 2.22", "N 0.37 -0.52 1.44", "C -0.15 -1.84 1.85", "C -0.23 -2.04 3.36", "C -1.54 -1.97 1.22", "C 0.80 -2.87 1.23", "H 5.19 3.82 1.78", "H 4.73 2.21 1.19", "H 4.99 2.47 2.92", "H 3.15 4.88 0.71", "H 1.55 4.19 0.97", "H 2.76 3.32 0.01", "H 1.92 4.53 3.49", "H 3.33 3.80 4.27", "H 3.54 5.18 3.16", "H 1.38 1.82 0.78", "H 1.33 -0.09 3.25", "H 0.75 -2.05 3.83", "H -0.83 -1.25 3.83", "H -0.70 -3.00 3.56", "H -1.50 -1.88 0.14", "H -2.21 -1.20 1.60", "H -1.96 -2.95 1.46", "H 1.79 -2.82 1.69", "H 0.40 -3.88 1.36", "H 0.92 -2.69 0.16"], "nearest_atoms_of_the_slab": ["H 0.00 0.00 0.00", "H -0.40 2.48 -0.57", "O 0.48 -1.82 -2.26", "O -0.24 0.42 -0.91", "O -0.57 3.44 -0.54", "O 2.17 1.93 -2.23", "O 3.41 0.39 -0.44", "O 3.63 -2.92 -0.79", "O -0.66 -4.20 -1.80", "O 4.75 2.16 -1.82", "O -1.87 -0.90 -2.63", "Si 0.38 -3.37 -2.72", "O 1.02 5.26 -1.80", "Si 3.52 1.10 -1.89", "Si -0.36 -0.43 -2.28", "O 1.86 -3.97 -2.47", "O 5.32 6.57 -0.80", "H 3.23 -0.56 -0.42", "O 3.54 5.50 -2.48", "Si -0.24 4.24 -1.91", "H 4.55 -2.88 -0.48", "O -4.36 -1.05 -1.80", "O -2.24 -5.94 -0.46", "Si 3.41 -3.64 -2.24", "H 6.23 6.54 -0.47", "Si 5.09 5.88 -2.26", "Si 2.06 6.08 -2.73", "Si -3.34 -0.27 -2.78"]}}, "orbital_levels_from_the_vacuum_eV": {"about": "A thin slab's edges differ from a thick crystal's, and may be those of either face. An empty level within 1.2 eV of the vacuum is left out.", "r²SCAN+rVV10": {"clean_slab_over_the_whole_zone": {"highest_filled": -8.31, "lowest_empty": -1.59}, "free_adsorbate": {"highest_filled": -6.05, "lowest_empty": -2.15}, "with_the_adsorbate_on_the_mesh": {"highest_filled": -6.21, "lowest_empty": -2.62, "shares_of_those_on_the_adsorbate": [0.99, 0.98]}}, "HSE06": {"clean_slab_over_the_whole_zone": {"highest_filled": -9.17, "lowest_empty": -1.4}, "free_adsorbate": {"highest_filled": -6.83, "lowest_empty": -1.67}, "with_the_adsorbate_on_the_mesh": {"highest_filled": -6.98, "lowest_empty": -2.13, "shares_of_those_on_the_adsorbate": [0.99, 0.98]}}}, "runs_below": "They are those on the slab with its adsorbate, and any that ran out of memory. The references' had like inputs, and are left out with their warnings. The first steps were stopped after six on purpose, which the DFT code can call a failure.", "run_times": ["relaxations with a learned potential, and not DFT (144 atoms): 49 s on one shared H100.", "search for poses with the learned potential PET-MAD-S 1.6.0 and D3 (144 atoms): 2,132 s on 16 vCPUs (AMD EPYC).", "r²SCAN+rVV10 first steps from several poses in the DFT code, 3 runs (144 atoms): 302 to 494 s each on 8 vCPUs (AMD EPYC).", "r²SCAN+rVV10 relaxation, 4 runs (144 atoms): 132 to 357 s each on 8 vCPUs (AMD EPYC).", "run in the DFT code that needed more memory, 2 runs: 125 to 131 s each on 8 vCPUs (AMD EPYC, Intel Xeon).", "r²SCAN+rVV10 single point, 2 runs (144 atoms): 163 to 221 s each on 16 vCPUs (AMD EPYC).", "rev-vdW-DF2 and RPBE single points (144 atoms): 37 s on 8 vCPUs (AMD EPYC).", "HSE06 single point (144 atoms): 12 s on one H200.", "ωB97M-V single point (144 atoms): 29 s on one H200."]}